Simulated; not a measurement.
{"film": "amorphous sp²-bonded BN", "gas": "HF", "method": "Plane-wave PAW DFT in VASP 6.6.1, at Γ, in fixed periodic cells with one neutral molecule or atom of the gas. The learned potential PET-MAD-S 1.6, with D3, proposed the sites and paths, and chose the optimiser's steps. Any structure here was then relaxed on r²SCAN+rVV10's own forces, with a cutoff of 400 eV and VASP's standard PAW datasets for most non-metals. Those settings also gave the vibrations, and leave multiple bonds such as N₂'s about 1% too long. Energies are single points at those structures, with more accurate datasets and a cutoff of 600 eV, in r²SCAN+rVV10, rev-vdW-DF2, PBE0-D3(BJ) and r²SCAN. The last lacks long-range dispersion, and any of them may prefer another site or path than the first's. Spin is assumed to be absent. Energies have no zero-point or thermal term, unless they say so.", "cells": "The film is modelled by 5 periodic cells, with no surface, which were chosen from 12 for a low energy and a wide gap. Each was built from chosen groups, with no dangling bond, by Wooten, Winer and Weaire's bond switching on our own rough springs, at a chosen 2.1 g/cm³, so its chemistry is assumed, and a deposited film has more defects. The learned potential PET-MAD-S 1.6 then relaxed each, with or without a brief anneal, and kept whichever of 20 or more local disturbances lowered it, and r²SCAN+rVV10 relaxed it to zero stress. This case tried 5 of them, with their atoms relaxed again in VASP.", "check_against_measurements": "This case has no verdict of its own. r²SCAN+rVV10's medians, with zero-point energy, were compared with measurements by marks that were set beforehand. For He, Ne, H₂, O₂, Ar and N₂ in plain, melt-quenched amorphous SiO₂ they're 0.07 eV from silica glass's heats of solution on average, and five bind too strongly. That passes the mark of 0.1 eV, but is 64% of their mean size, so it shows little more than that they're small. SiO₂ of ordinary density that was built by bond switching does the same.", "known_errors": "These are in r²SCAN+rVV10, with percentages of the values' mean size. A case's cells scatter by 0.12 eV (33%) on average, as a standard deviation, so a median of five is itself rough. In cells of 22 films, nearly all of light elements, eight k-points, relaxing at the final settings, or single points in a second code (our DFT code) each moved the value by at most 0.006 eV (under 2%) on average, as did eight copies of the cell with one molecule, in the learned potential. A harder search from another seed found a site more than 0.05 eV lower in 1 of 30 cells, by 0.38 eV (57% of that one).", "film_alone": {"atoms_in_a_cell": {"B": 66, "N": 66}, "density_g_per_cm3": 2.12, "median_gap_at_Γ_eV": {"r²SCAN+rVV10": 2.46, "rev-vdW-DF2": 1.95, "PBE0-D3(BJ)": 4.1, "r²SCAN": 2.49}}, "definitions": "A cell's energy of solution is that of moving one molecule or atom from the vacuum to the lowest site found in that cell, and is negative where it binds. The gas has to stay whole, with no new covalent bond, though it may bind to a metal's ion, and H₂O, NH₃, HF and H₂ to any cation. The potential relaxed it from dozens of starts in each cell, and r²SCAN+rVV10 from the lowest few of those. A real film also has rare sites that cells so small lack, which could hold the first of a gas more tightly. The gas's vibrations are harmonic, with the film held. One whose force constant is negative or under 0.05 eV/Å² is listed as soft, and is raised to that wherever it's used. The film's strain energy is that of its atoms as they stand, with the gas taken away, minus the relaxed film's. Two of the film's atoms count as bonded up to 0.33 Å beyond their covalent radii's sum, but not a metal to a metal, Si or Ge, nor two cations that only share an edge. A bond is listed as broken or made only if their distance also changes by more than 0.5 Å.", "cells_with_a_value": 5, "doubts": ["Some of these results are doubtful; see the notes after them."], "free_gas_in_r²SCAN+rVV10": {"bonds_Å": [0.929], "wavenumbers_per_cm": [4100]}, "median_energy_of_solution_eV": {"r²SCAN+rVV10": -0.66, "rev-vdW-DF2": -0.6, "PBE0-D3(BJ)": -0.53, "r²SCAN": -0.48}, "methods_with_dispersion_agree": {"on_the_sign": true, "spread_eV": 0.13, "as_a_percent_of_r²SCAN+rVV10's": 20}, "r²SCAN+rVV10's_median_with_the_gas's_zero-point_energy_eV": -0.6, "by_cell": {"cell 1": {"energy_above_the_free_gas_eV": {"r²SCAN+rVV10": -0.67, "rev-vdW-DF2": -0.6, "PBE0-D3(BJ)": -0.53, "r²SCAN": -0.5}, "r²SCAN+rVV10": {"zero-point_energy_above_the_free_gas's_eV": 0.07, "gas's_wavenumbers_per_cm": [60, 140, 180, 820, 890, 3130], "gas's_bonds_Å": [0.971], "nearest_contacts_Å": "H···N 1.75, H···N 2.46, H···B 2.49, H···B 2.55, H···B 2.56, H···N 2.69", "gas's_Bader_charge": -0.08, "from_its_centre_to_the_untouched_film's_nearest_atom_Å": 2.79, "film's_largest_move_Å": "N 0.11", "film's_strain_energy_eV": 0.08, "film's_bonds_changed": "none", "gas's_atoms_from_its_centre_Å": "F -0.01 -0.05 0.00; H 0.22 0.89 -0.09", "film's_atoms_within_4_Å_of_that_centre": "N 0.65 2.58 -0.23; N -0.81 2.21 1.71; N 1.90 0.37 -2.30; B -2.19 -0.30 2.15; B 2.84 0.37 -1.21; N -2.76 0.73 1.33; B -2.13 2.00 1.24; N -0.25 1.89 -2.54; B -0.06 2.91 -1.51; N -1.18 0.13 3.10; B -3.29 0.45 0.04; B 2.14 2.56 -0.10; B 0.10 3.15 1.11; N 3.07 1.47 -0.32; N -3.32 -0.94 -0.26; B -0.78 1.55 3.00; B 1.09 1.36 -3.02; N 1.87 -2.19 -2.20; B 2.84 -2.04 -1.13; B -3.09 -1.27 -1.62; B -3.07 -2.01 0.68; N -2.65 -1.70 2.04; N -2.21 -2.36 -1.92; B 2.06 -0.94 -3.02; N -3.39 1.50 -1.02; N 3.69 -0.82 -1.10"}}, "cell 2": {"energy_above_the_free_gas_eV": {"r²SCAN+rVV10": -0.62, "rev-vdW-DF2": -0.52, "PBE0-D3(BJ)": -0.47, "r²SCAN": -0.44}, "r²SCAN+rVV10": {"zero-point_energy_above_the_free_gas's_eV": 0.07, "gas's_wavenumbers_per_cm": [100, 140, 210, 850, 870, 3060], "gas's_bonds_Å": [0.974], "nearest_contacts_Å": "H···N 1.68, H···B 2.44, H···B 2.51, H···B 2.57, F···B 2.61, H···N 2.63", "gas's_Bader_charge": -0.09, "from_its_centre_to_the_untouched_film's_nearest_atom_Å": 2.67, "film's_largest_move_Å": "N 0.09", "film's_strain_energy_eV": 0.06, "film's_bonds_changed": "none", "gas's_atoms_from_its_centre_Å": "F 0.04 0.01 -0.01; H -0.84 -0.27 0.27", "film's_atoms_within_4_Å_of_that_centre": "N -2.22 -1.06 0.81; B 1.88 -0.66 1.72; N 1.38 0.38 2.60; N -0.57 -2.85 0.75; B 0.85 -2.75 0.87; N 2.92 -0.52 0.73; N 1.35 -2.01 2.00; B -1.60 -2.19 1.58; N -2.19 1.24 -1.88; N 0.04 0.93 -3.02; N -0.17 2.84 -1.50; B 0.65 2.07 -2.40; B -1.08 -3.06 -0.58; B 1.25 1.83 2.44; B -1.36 0.62 -2.94; B -2.86 -1.59 -0.44; N -0.11 2.32 2.45; N -2.39 1.08 2.12; B -2.90 -0.23 1.80; B -1.30 1.56 2.97; B -1.61 2.66 -1.81; N 1.65 -3.27 -0.17; B -3.49 0.70 -1.46; N -0.30 -3.46 -1.70; B 3.83 0.59 0.71; N -3.57 -0.84 -1.43; B 1.09 -3.55 -1.45"}}, "cell 3": {"energy_above_the_free_gas_eV": {"r²SCAN+rVV10": -0.65, "rev-vdW-DF2": -0.61, "PBE0-D3(BJ)": -0.54, "r²SCAN": -0.48}, "r²SCAN+rVV10": {"zero-point_energy_above_the_free_gas's_eV": 0.07, "gas's_wavenumbers_per_cm": [50, 110, 200, 880, 940, 3000], "gas's_bonds_Å": [0.977], "nearest_contacts_Å": "H···N 1.68, H···B 2.46, H···B 2.49, H···N 2.52, H···B 2.64, H···B 2.96", "gas's_Bader_charge": -0.09, "from_its_centre_to_the_untouched_film's_nearest_atom_Å": 2.66, "film's_largest_move_Å": "N 0.06", "film's_strain_energy_eV": 0.06, "film's_bonds_changed": "none", "gas's_atoms_from_its_centre_Å": "F 0.04 0.02 0.01; H -0.83 -0.41 -0.10", "film's_atoms_within_4_Å_of_that_centre": "N -2.34 -1.13 -0.08; N -1.44 -1.00 2.27; B -1.59 0.35 2.66; B -2.51 -1.46 1.37; N 1.25 2.28 -1.90; B -0.54 3.10 0.98; B -3.22 -0.10 -0.73; N -1.89 2.69 0.61; B -0.43 -1.86 2.79; B -0.12 -3.20 -1.13; N 1.26 -2.86 -1.39; B -2.88 1.64 1.00; B -2.40 -2.30 -1.06; N -0.54 0.98 3.38; N -1.32 -2.82 -1.88; B 2.62 2.07 -1.51; B 2.23 -2.97 -0.31; B 0.61 0.21 3.72; N 1.69 -3.22 1.03; B 0.30 -3.61 1.19; B 0.79 3.54 -1.23; N -2.92 0.97 2.29; N 0.64 -1.25 3.58; N -3.67 1.18 -0.17; N 0.14 3.94 -0.02; N -0.08 3.22 2.33"}}, "cell 4": {"energy_above_the_free_gas_eV": {"r²SCAN+rVV10": -0.78, "rev-vdW-DF2": -0.73, "PBE0-D3(BJ)": -0.65, "r²SCAN": -0.61}, "r²SCAN+rVV10": {"zero-point_energy_above_the_free_gas's_eV": 0.07, "gas's_wavenumbers_per_cm": [60, 110, 180, 820, 890, 3080], "gas's_bonds_Å": [0.974], "nearest_contacts_Å": "H···N 1.74, H···B 2.27, H···B 2.58, H···N 2.74, H···N 2.75, H···B 2.82", "gas's_Bader_charge": -0.08, "from_its_centre_to_the_untouched_film's_nearest_atom_Å": 2.72, "film's_largest_move_Å": "N 0.08", "film's_strain_energy_eV": 0.07, "film's_bonds_changed": "none", "gas's_atoms_from_its_centre_Å": "F -0.03 -0.04 0.00; H 0.61 0.70 -0.05", "film's_atoms_within_4_Å_of_that_centre": "N 1.52 2.15 0.25; B 0.46 2.61 1.16; B -0.94 -0.51 -2.81; N -1.55 0.80 -2.45; N -0.67 3.10 0.31; B -2.66 0.94 -1.50; B -1.97 2.54 0.57; N 2.88 0.45 1.48; N -0.60 -3.31 -0.13; B 2.76 1.77 0.89; N -2.75 2.02 -0.55; B 0.43 -3.35 0.86; N 0.39 -0.60 -3.43; N 0.21 -2.74 2.18; B -1.96 -2.96 0.29; N -2.70 -2.27 -0.74; B -0.56 3.40 -1.17; B 2.32 0.23 2.83; B 1.63 3.22 -0.78; N 0.66 2.61 2.61; N 0.67 3.21 -1.87; B -2.37 1.38 2.65; B -3.60 -1.14 -0.63; N -1.78 -1.66 -2.96; B 1.51 -2.26 2.73; N 1.71 -0.92 3.42; B -2.10 -2.69 -2.01"}}, "cell 5": {"energy_above_the_free_gas_eV": {"r²SCAN+rVV10": -0.66, "rev-vdW-DF2": -0.56, "PBE0-D3(BJ)": -0.45, "r²SCAN": -0.46}, "r²SCAN+rVV10": {"zero-point_energy_above_the_free_gas's_eV": 0.06, "gas's_wavenumbers_per_cm": [80, 110, 320, 940, 1030, 2590], "gas's_bonds_Å": [0.998], "nearest_contacts_Å": "H···N 1.52, H···B 2.25, H···B 2.30, H···B 2.51, F···B 2.56, H···N 2.67", "gas's_Bader_charge": -0.1, "from_its_centre_to_the_untouched_film's_nearest_atom_Å": 2.47, "film's_largest_move_Å": "N 0.07", "film's_strain_energy_eV": 0.1, "film's_bonds_changed": "none", "gas's_atoms_from_its_centre_Å": "F -0.05 0.00 0.01; H 0.94 0.05 -0.14", "film's_atoms_within_4_Å_of_that_centre": "N 2.44 -0.11 -0.25; B -2.35 0.72 0.89; N -2.42 -0.72 1.24; N -1.61 1.57 1.81; B -2.52 0.23 -1.40; B 0.87 -1.60 2.36; N -2.66 1.29 -0.41; B 2.48 -1.00 -1.40; B 2.76 -0.74 1.03; N -0.49 -2.08 2.16; N 1.95 -1.87 1.43; B -1.59 -1.12 2.36; B -2.60 -1.70 0.20; B -0.91 0.88 2.89; N -1.82 0.60 -2.63; N -2.90 -1.16 -1.14; N 2.27 2.45 -0.01; B 3.13 1.22 -0.42; N 2.00 -0.44 -2.76; N -1.04 2.85 -1.63; B -1.12 1.85 -2.69; N -0.38 -1.44 -3.20; B -2.28 2.69 -0.83; N 0.34 1.36 3.43; B 2.09 2.82 -1.35; B -1.43 -0.47 -3.56; N -1.59 -0.26 3.54; B 2.31 0.93 -3.07; B 0.99 -1.21 -3.67; N 1.17 -1.01 3.67"}}}, "notes_on_the_results": {"doubts": ["The gas broke up or bonded to the film in 235 of the learned potential's 804 relaxations to a site, and in r²SCAN+rVV10's runs at 3 of 20 sites. Those runs are left out. Many starts force it into tight places, so that share isn't a likelihood. Such a reaction could hold it more tightly, or carry it through in another form."]}, "run_times": ["r²SCAN+rVV10 relaxation and vibrations of the free gas, in VASP (2 atoms): 341 s on 16 vCPUs (Intel Xeon).", "single points in r²SCAN+rVV10, then rev-vdW-DF2, then r²SCAN, then PBE0-D3(BJ), in VASP, 13 runs (2 to 134 atoms): 238 to 1,982 s each on 16 vCPUs (AMD EPYC, Intel Xeon).", "r²SCAN+rVV10 relaxation of the film alone, in VASP, 6 runs (132 atoms): 158 to 357 s each on 16 vCPUs (AMD EPYC, Intel Xeon).", "the search for sites and paths with the learned potential PET-MAD-S 1.6, 5 runs (134 atoms): 1,267 to 3,141 s each on 16 vCPUs (AMD EPYC).", "r²SCAN+rVV10 relaxation of the gas at a site, in VASP, 20 runs (134 atoms): 173 to 697 s each on 16 vCPUs (AMD EPYC, Intel Xeon).", "single points in r²SCAN+rVV10, in VASP, 7 runs (132 atoms): 154 to 282 s each on 16 vCPUs (AMD EPYC, Intel Xeon).", "r²SCAN+rVV10 vibrations of the gas in the held film, in VASP, 7 runs (134 atoms): 473 to 719 s each on 16 vCPUs (AMD EPYC, Intel Xeon).", "r²SCAN+rVV10 search for the saddle at a top, in VASP, 5 runs (134 atoms): 351 to 446 s each on 16 vCPUs (AMD EPYC).", "r²SCAN+rVV10 relaxations from both sides of the highest top, in VASP, 2 runs (134 atoms): 493 to 1,555 s each on 16 vCPUs (AMD EPYC)."]}